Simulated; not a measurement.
{"material": "amorphous As₁₅Si₉Te₅₆S₂₀", "family": "selector and phase-change alloys", "design": {"base": "Te", "second": "Si", "second_percent": 9, "third": "As", "third_percent": 15, "fourth": "S", "fourth_percent": 20}, "nominal_atomic_percent": {"As": 15.0, "S": 20.0, "Si": 9.0, "Te": 56.0}, "method": "One cell of this glass, which learned potentials quenched from the melt and DFT then relaxed. One cell's values scatter about the glass's. The melts were cooled under a load, which was chosen to bring six trial glasses near their measured densities. So fast a quench leaves more disorder than a real glass has, and the composition may really crystallise or unmix. The cells were relaxed in r²SCAN+rVV10 at one k-point, without spin, first by VASP and then more tightly by our DFT code, which moved this cell's atoms by up to 0.58 Å. The density, the neighbours, the spectrum and HSE06's levels are our DFT code's, of the cells as it left them. The moduli, the formation energy and any dielectric constant are VASP's, of the cells as VASP had left them. A cell counts as relaxed if no force is over 0.15 eV/Å. A learned potential proposes how the ions follow a strain or a field, and directions in which it slides are pinned. That can leave one cell's modulus a fifth too high. The moduli are Voigt's averages, an upper bound. Neighbours are counted within 0.4 Å of the sum of their covalent radii but not across four-membered rings, and their means are over the atoms. The mean bond length averages each kind of bond's median. The formation energy is from the elements' crystals and molecules, whose runs had their own cutoff and k-meshes, with no correction. The electrons' responses are plain r²SCAN's. The spectrum is our DFT code's, of independent electrons on a 2×2×2 mesh, with the empty bands raised by HSE06's shift. Tauc's line is fitted where α is 100,000 to 400,000 per cm. The index is at 1550 nm, from that spectrum alone. The index leaves out the defects' absorption, below the Tauc gap or under 0.25 eV in r²SCAN. From that cut up to the foot of the range of Tauc's fit, or to 0.2 eV above the cut if that is higher, ε₂ is capped by a curve of Tauc's form, (1 − cut/E)², which is scaled to meet the spectrum there, so that ε₂ falls to zero with no step. That shape is a choice. The cut, and the share of ε₂ that the cap keeps, are the whole glass's. A nearly gapless cell's index can be a fifth from the others'. In plain r²SCAN this cell's gap is 0.72 eV at Γ, but 0.47 eV on the spectrum's mesh, so a gap at Γ overstates its band gap.", "check_against_measurements": {"summary": "Against measurements on chalcogenide films and glasses, this method's mean error, and its root-mean-square error in a change, were: density 3% low and 4% (32 cases, and 1 with no value); Young's modulus 14% low and 20% (32 cases); index 7% high and 11% (18 cases); dielectric constant κ 4% high and 24% (8 cases, and 2 with no value); Tauc gap 22% low and 29% (27 cases). Over amorphous materials of all sorts, they were 1% high and 2% for 50 bond lengths, and 1% high and 13% for 53 coordination numbers. Between like materials the Tauc gap did no better than predicting no change. There were too few cases to judge dielectric constant κ. No formation energy or thermal conductivity was compared. The check didn't have the cap on the spectrum, or our DFT code's relaxation, spectra and levels, so the errors with those are untested.", "properties": {"density": {"bar": "met", "least_change_taken_as_resolved": "10%"}, "Young's modulus": {"bar": "missed, with an error in a change of 20%, against a bar of 13% and 44% for predicting no change", "least_change_taken_as_resolved": "22%"}, "refractive index": {"bar": "missed, with an error in a change of 11%, against a bar of 3.5% and 22% for predicting no change", "least_change_taken_as_resolved": "13%"}, "mean bond length": {"bar": "missed, with an error in a change of 2.7% among films, against a bar of 2% and 22% for predicting no change", "least_change_taken_as_resolved": "4%"}, "mean coordination number": {"bar": "missed, with an error in a change of 13% (15% among films), against a bar of 10% and 69% for predicting no change", "least_change_taken_as_resolved": "17%"}}, "failed": {"Tauc gap, between like materials": "an error in a change of 29%, against a bar of 9% and 24% for predicting no change"}}, "atoms_in_the_cell": {"As": 14, "S": 20, "Si": 9, "Te": 55}, "density_g_per_cm3": 4.582, "youngs_modulus_gpa": null, "mean_coordination": 2.429, "mean_bond_length_angstrom": 2.539, "formation_energy_ev_per_atom": -0.073, "refractive_index": 3.458, "tauc_gap_ev": 0.92, "bulk_modulus_gpa": null, "shear_modulus_gpa": null, "electronic_dielectric_constant": 12.932, "hse06_gap_between_levels_at_gamma_ev": 1.025, "failures": [], "structure_from_the_learned_potential": {"cubic_cell_side_angstrom": 14.667, "positions_angstrom": {"As": [[0.267, 13.256, 11.05], [1.305, 8.565, 0.627], [3.322, 11.63, 8.254], [11.841, 9.061, 1.549], [3.755, 1.724, 0.888], [5.878, 2.937, 0.517], [4.906, 11.062, 5.038], [8.884, 10.132, 5.975], [10.636, 9.907, 7.768], [11.259, 11.204, 0.373], [1.14, 3.695, 9.014], [8.048, 13.335, 4.274], [9.487, 5.902, 8.639], [5.072, 10.434, 0.421]], "S": [[0.19, 11.517, 9.54], [13.955, 2.114, 4.613], [13.549, 13.679, 3.083], [12.979, 14.632, 14.401], [10.22, 10.524, 13.11], [14.635, 7.268, 8.657], [14.133, 11.856, 12.713], [11.392, 6.816, 7.819], [9.204, 11.549, 1.346], [0.192, 1.97, 1.448], [12.912, 5.881, 11.006], [0.735, 8.635, 11.804], [11.425, 1.739, 2.177], [12.471, 9.325, 10.692], [6.71, 11.585, 3.724], [6.748, 10.984, 13.496], [1.607, 0.543, 13.155], [11.255, 0.562, 5.392], [14.216, 3.05, 12.823], [1.226, 1.645, 9.994]], "Si": [[1.438, 2.36, 12.007], [13.89, 7.73, 10.606], [8.536, 10.312, 14.403], [13.191, 0.653, 1.75], [13.023, 5.873, 8.831], [11.813, 2.306, 4.232], [13.304, 0.094, 4.935], [14.247, 10.367, 11.224], [14.55, 1.379, 14.101]], "Te": [[13.811, 9.776, 5.714], [7.857, 14.153, 10.121], [8.782, 7.885, 0.39], [0.761, 6.057, 4.088], [13.066, 7.114, 4.911], [4.695, 7.804, 0.198], [6.388, 4.615, 3.623], [10.339, 11.889, 4.71], [5.014, 6.146, 8.753], [7.828, 0.098, 12.982], [13.418, 3.648, 7.832], [7.449, 1.038, 1.332], [4.957, 8.296, 5.094], [8.738, 9.727, 9.656], [8.332, 1.975, 6.222], [10.315, 3.57, 9.449], [12.786, 0.12, 10.539], [9.102, 7.942, 4.546], [3.142, 9.109, 8.988], [5.81, 7.299, 12.214], [3.06, 9.116, 2.47], [3.095, 2.382, 3.423], [5.253, 0.408, 9.477], [6.943, 7.303, 6.718], [3.825, 5.154, 2.571], [10.906, 12.821, 10.652], [7.698, 3.512, 10.346], [14.294, 10.058, 1.939], [3.174, 5.81, 6.722], [9.511, 4.633, 1.714], [10.746, 4.417, 4.801], [7.138, 14.033, 6.651], [1.826, 9.447, 6.103], [6.96, 8.016, 2.47], [8.772, 4.434, 13.622], [14.178, 13.426, 6.833], [5.727, 2.121, 4.698], [9.339, 7.35, 10.874], [5.063, 9.661, 11.095], [12.201, 5.166, 1.1], [3.878, 12.913, 10.544], [6.467, 3.497, 7.853], [2.674, 3.098, 6.982], [3.006, 11.259, 13.676], [2.105, 14.494, 6.772], [12.205, 7.404, 14.204], [0.848, 5.983, 1.325], [3.228, 4.05, 12.354], [9.874, 2.008, 13.021], [2.184, 12.774, 1.171], [4.802, 14.047, 1.35], [5.862, 11.32, 7.464], [10.76, 12.545, 7.782], [3.234, 14.109, 4.254], [5.326, 2.045, 12.683]]}}, "structure_relaxed_by_dft": {"cubic_cell_side_angstrom": 14.809, "positions_angstrom": {"As": [[0.231, 13.304, 11.113], [1.341, 8.593, 1.17], [3.643, 11.566, 8.216], [11.916, 9.167, 1.509], [3.616, 1.969, 0.963], [5.807, 3.016, 0.484], [5.206, 11.318, 5.264], [9.058, 10.285, 6.037], [10.771, 9.943, 7.874], [11.277, 11.335, 0.32], [1.031, 3.681, 9.117], [8.228, 13.514, 4.374], [9.323, 5.978, 9.011], [5.041, 10.616, 0.527]], "S": [[0.239, 11.536, 9.627], [14.167, 2.095, 4.609], [13.704, 13.822, 2.992], [13.229, 0.032, 14.44], [10.124, 10.673, 13.261], [14.519, 7.284, 8.67], [14.289, 11.883, 12.778], [11.228, 6.627, 7.986], [9.299, 11.694, 1.425], [0.347, 1.907, 1.423], [12.955, 5.903, 11.135], [0.66, 8.613, 11.83], [11.697, 1.84, 2.096], [12.534, 9.404, 10.79], [6.968, 11.696, 3.872], [6.72, 11.163, 13.86], [1.768, 0.5, 13.21], [11.446, 0.552, 5.315], [14.633, 3.094, 12.929], [1.197, 1.58, 9.995]], "Si": [[1.583, 2.255, 11.997], [13.9, 7.76, 10.664], [8.552, 10.417, 14.697], [13.417, 0.676, 1.67], [12.966, 5.836, 8.969], [12.031, 2.305, 4.184], [13.5, 0.08, 4.876], [14.358, 10.391, 11.279], [0.069, 1.38, 14.187]], "Te": [[13.737, 9.8, 5.622], [8.079, 14.068, 10.526], [8.895, 7.98, 0.459], [0.272, 5.731, 4.619], [12.812, 7.16, 4.835], [4.733, 7.946, 0.341], [6.602, 4.951, 3.592], [10.513, 12.085, 4.835], [5.11, 6.277, 8.649], [8.211, 14.672, 13.271], [13.428, 3.593, 8.008], [7.333, 1.228, 1.694], [5.053, 8.583, 5.114], [8.852, 9.689, 9.752], [8.574, 2.027, 5.975], [9.927, 3.535, 9.688], [12.884, 14.777, 10.582], [9.223, 8.099, 4.591], [3.365, 9.18, 9.296], [6.014, 7.527, 12.638], [2.738, 9.788, 3.06], [3.229, 2.58, 3.539], [5.511, 0.27, 9.797], [7.05, 7.562, 6.752], [3.879, 5.39, 2.64], [11.084, 12.723, 10.788], [7.18, 3.242, 9.992], [14.301, 10.308, 1.846], [3.045, 5.984, 6.764], [9.638, 4.663, 1.444], [10.815, 4.366, 4.719], [7.347, 14.368, 6.692], [1.566, 9.393, 5.658], [7.076, 8.18, 2.54], [8.835, 4.332, 13.572], [14.447, 13.488, 6.712], [6.271, 2.254, 4.234], [9.46, 7.45, 11.217], [5.245, 9.781, 11.312], [12.294, 5.134, 0.855], [3.9, 12.927, 10.464], [6.559, 4.056, 7.429], [2.542, 3.272, 7.008], [3.02, 11.333, 13.813], [2.122, 14.73, 6.851], [12.414, 7.521, 14.34], [0.911, 6.057, 1.926], [3.623, 3.756, 12.08], [10.065, 1.898, 13.253], [2.054, 12.947, 1.02], [4.483, 14.316, 1.318], [6.235, 11.41, 7.646], [10.883, 12.575, 7.933], [3.259, 14.437, 4.3], [5.512, 1.823, 12.897]]}}, "structure_as_vasp_had_left_it": {"cubic_cell_side_angstrom": 14.787, "positions_angstrom": {"As": [[0.254, 13.376, 10.994], [1.334, 8.469, 0.887], [3.667, 11.537, 8.148], [11.939, 9.19, 1.485], [3.588, 1.727, 0.985], [5.713, 2.913, 0.52], [5.243, 11.218, 5.208], [9.126, 10.23, 6.052], [10.864, 9.967, 7.887], [11.302, 11.367, 0.308], [1.113, 3.758, 9.088], [8.229, 13.437, 4.359], [9.419, 5.971, 8.87], [5.036, 10.597, 0.544]], "S": [[0.207, 11.548, 9.576], [14.086, 2.094, 4.613], [13.613, 13.83, 2.957], [13.065, 0.09, 14.413], [10.132, 10.697, 13.242], [14.563, 7.461, 8.677], [14.366, 12.012, 12.739], [11.313, 6.775, 7.949], [9.323, 11.762, 1.403], [0.226, 1.966, 1.396], [13.027, 5.966, 11.092], [0.718, 8.706, 11.859], [11.578, 1.874, 2.132], [12.543, 9.452, 10.891], [7.023, 11.587, 3.839], [6.72, 11.184, 13.836], [1.625, 0.518, 13.184], [11.373, 0.537, 5.327], [14.482, 3.123, 12.881], [1.181, 1.658, 9.976]], "Si": [[1.484, 2.299, 12.001], [13.944, 7.847, 10.69], [8.555, 10.473, 14.674], [13.293, 0.72, 1.663], [13.051, 5.968, 8.927], [11.947, 2.3, 4.22], [13.421, 0.077, 4.859], [14.374, 10.469, 11.296], [14.717, 1.42, 14.15]], "Te": [[13.727, 9.713, 5.425], [8.029, 14.004, 10.551], [8.886, 8.035, 0.465], [0.489, 5.763, 4.303], [12.914, 6.949, 4.807], [4.765, 7.918, 0.382], [6.36, 4.858, 3.91], [10.541, 12.048, 4.831], [5.143, 6.315, 8.798], [8.075, 14.732, 13.303], [13.521, 3.754, 7.902], [7.335, 1.14, 1.604], [5.101, 8.486, 5.183], [8.916, 9.716, 9.761], [8.434, 1.989, 6.031], [10.229, 3.603, 9.545], [12.851, 0.058, 10.53], [9.239, 8.034, 4.598], [3.348, 9.196, 9.284], [6.008, 7.497, 12.571], [2.89, 9.264, 2.835], [3.142, 2.4, 3.537], [5.494, 0.241, 9.72], [7.161, 7.464, 6.771], [3.803, 5.214, 2.654], [11.075, 12.77, 10.807], [7.564, 3.218, 10.351], [14.372, 10.259, 1.692], [3.169, 5.982, 6.82], [9.515, 4.714, 1.516], [10.77, 4.359, 4.833], [7.309, 14.228, 6.689], [1.574, 9.472, 5.577], [7.053, 8.149, 2.539], [8.632, 4.476, 13.655], [14.382, 13.426, 6.657], [6.17, 2.146, 4.316], [9.407, 7.408, 11.139], [5.269, 9.782, 11.299], [12.186, 5.172, 0.913], [3.892, 12.9, 10.414], [6.428, 3.909, 7.939], [2.582, 3.284, 6.957], [3.018, 11.324, 13.802], [2.042, 14.726, 6.848], [12.299, 7.512, 14.284], [0.829, 5.925, 1.554], [3.481, 3.835, 12.198], [9.838, 2.076, 13.045], [2.073, 12.873, 1.102], [4.592, 14.136, 1.401], [6.278, 11.295, 7.608], [10.831, 12.597, 7.946], [3.263, 14.282, 4.359], [5.4, 1.847, 12.852]]}}, "notes_on_the_results": {"why_null": "Values of youngs_modulus_gpa, bulk_modulus_gpa and shear_modulus_gpa that aren't known to be sound are left out."}, "run_times": ["melt and quench on a learned NEP in LAMMPS, and an anneal on PET-MAD-S 1.6, 6 runs (98 to 102 atoms): 659 to 704 s each on 4 vCPUs (Intel Xeon).", "r²SCAN+rVV10 relaxation in our DFT code, 6 runs (98 to 102 atoms): 81 to 413 s each on 8 vCPUs (AMD EPYC).", "r²SCAN optical spectrum and HSE06 levels in our DFT code, 6 runs (98 to 102 atoms): 97 to 169 s each on 16 vCPUs (AMD EPYC, Intel Xeon)."]}